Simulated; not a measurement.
{"formula": "LiCaUN3", "space_group": "P2_1/m", "property": "refractive index and optical absorption", "method": {"name": "r²SCAN with spin–orbit coupling, by independent particles, with the shift that would give HSE06's gap without the coupling, and without excitons, local fields or phonons", "program": "dft", "known_error": "In our tests it missed 15 measured gaps of compounds of Tl, Pb or Bi by 0.4 eV on average, mostly too low, and eight refractive indices were 4% too high."}, "notes": ["Each transition is smeared by 0.1 eV, which limits how well an onset is placed.", "The remaining notes are on the crystal's structure and ground state.", "In our tests against measurement, r²SCAN bound U₂N₃ too strongly, by 0.12 to 0.15 eV per atom, though it had UN's formation energy right.", "The gap in r²SCAN is typically 20 to 30% too narrow, by our tests.", "With spin–orbit coupling a gap in r²SCAN is usually too narrow, so it needn't be nearer the real one than the gap without."], "caution": "Some of these results are doubtful; see the notes after them.", "values": {"refractive_index_at_long_wavelengths": 2.46, "electronic_permittivity": 6.07, "refractive_index_at_589_nm": 2.66, "refractive_index_at_589_nm_by_polarisation": {"at 31° from c": 2.38, "at 43° from a": 2.67, "along b": 2.89}, "birefringence_at_long_wavelengths": 0.377, "birefringence_at_589_nm": 0.506, "abbe_number": null, "onset_of_direct_absorption_at_1_per_μm_eV": 2.4, "onset_above_band_gap_eV": 0.04, "onset_of_direct_absorption_at_10_per_μm_eV": 3.07, "direct_absorption_at_589_nm_per_μm": 0, "efficiency_of_an_ideal_solar_cell_0.5_μm_thick_by_direct_absorption_percent": 13.5}, "structure": {"cell": {"a": 5.972, "b": 3.587, "c": 8.322, "beta": 102.66}, "sites": [["Li", "2e", 0.1573, 0.25, 0.046], ["Ca", "2e", 0.8677, 0.25, 0.3087], ["U", "2e", 0.6271, 0.25, 0.6774], ["N", "2e", 0.2932, 0.25, 0.4998], ["N", "2e", 0.463, 0.25, 0.2112], ["N", "2e", 0.9483, 0.25, 0.8157]], "relaxed_in": "r²SCAN", "starting_structure": "a calculated one from the Alexandria database"}, "ground_state": {"method": "r²SCAN", "program": "dft", "energy_above_hull_meV_per_atom": 73, "magnetic_order": "none"}, "notes_on_the_results": {"notes": ["Every transition is moved up by 1.25 eV, which without the coupling would make the least direct gap 2.73 eV, as in HSE06. The coupling narrows r²SCAN's least direct gap by 0.35 eV, to 1.13 eV, which the shift makes 2.39 eV. It narrows r²SCAN's band gap by 0.32 eV, and the same change turns the 2.69 eV in HSE06 into 2.37 eV.", "Some polarisation reaches 1 per μm at 2.39 eV, and at 2.65 eV all of them do, a spread of 0.26 eV. The first polarisation lies along b and the last at 24° from c, 90° apart.", "Up to 9 eV, the mean ε₂, smoothed by 0.1 eV, has peaks of 6.0 at 5.0 eV and 5.8 at 7.5 eV.", "The mean index rises by 0.1966 from 656 to 486 nm, for an Abbe number of 8.4, which doesn't count, since the crystal absorbs at or near those wavelengths.", "Sunlight (AM1.5G) offers 8.0 mA/cm² above the band gap of 2.37 eV, of which a film 500 nm thick on a mirror, with no reflection at its front, absorbs 7.1. With only the radiative loss of a perfect absorber with that gap, a film's efficiency would be 13.5%. That is as uncertain as the absorption near the edge.", "Without the coupling, by the same functional and shift, absorption would reach 1 per μm at 2.81 eV, which is 0.12 eV above its band gap of 2.69 eV; the spread between polarisations would be 0.17 eV; the index at 589 nm would be 2.63; a film's efficiency would be 7.0%.", "With an empty 5f shell, the real absorption can begin far under HSE06's gap. UO₃'s begins about 1 eV under it (Wei et al., Chem. Sci. 16, 6744, 2025), and uranyl salts absorb from 2.5 eV (Skrodzki et al., Sci. Rep. 8, 11629, 2018), though our HSE06 gives UO₂F₂ a gap of 5.0 eV. The shift exceeds the unshifted direct gap with the coupling, so the strength of the absorption near the edge is uncertain. r²SCAN misplaces the f levels of uranium, so the transitions from or to them are unreliable."]}, "run_times": {"this_property": ["r²SCAN single point (12 atoms, 60 k-points): 10 s on 4 vCPUs (Intel Xeon).", "HSE06 single point with band energies (12 atoms, 96 k-points, bands at 7 k-points): 3.4 min on 16 vCPUs (Intel Xeon).", "r²SCAN+SOC single point with band energies (12 atoms, 60 k-points, with a search for the band edges over many further k-points): 15 s on 16 vCPUs (Intel Xeon).", "r²SCAN+SOC single point with independent-particle optics (12 atoms, 96 k-points, 2,592-point k-mesh for the optics, 144 empty bands): 25 min on 32 vCPUs (Intel Xeon).", "r²SCAN single point with independent-particle optics (12 atoms, 96 k-points, 2,592-point k-mesh for the optics, 114 bands): 62 s on 16 vCPUs (Intel Xeon).", "r²SCAN single point with independent-particle optics (12 atoms, 96 k-points, 48-point k-mesh for the optics, 114 bands, k·p interpolation between the k-points): 72 s on 4 vCPUs (Intel Xeon).", "Together these used 15 vCPU-hours."]}}